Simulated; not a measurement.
{"formula": "Ba2LaFe3O9", "space_group": "P-3m1", "property": "band gap", "method": {"name": "HSE06, without phonons or spin–orbit coupling", "program": "dft", "known_error": "In our tests on 44 magnetic insulators of 3d metals, HSE06 missed the measured gap, mostly an edge of absorption, by 0.7 eV on average, and was usually too wide."}, "notes": ["Whether the gap is direct is judged in the zone of the magnetic cell, which is twice as large as the crystal's primitive cell and folds its bands.", "HSE06 can hold up moments and open a false gap in a compound that is really a metal, as many with one d electron or a mixed valence are.", "The remaining notes are on the crystal's structure and ground state.", "r²SCAN+U can choose the wrong magnetic order, or give one to a crystal that really has none."], "caution": "The crystal's structure or ground state is in some doubt; see the notes after the results.", "values": {"band_gap_eV": 0.6, "gap_type": "indirect", "least_direct_gap_eV": 0.67, "sizes_of_the_largest_moments_within_atomic_spheres_μB": {"Fe": 3.84}}, "structure": {"cell": {"a": 5.577, "c": 6.817}, "sites": [["Ba", "2d", "1/3", "2/3", 0.3364], ["La", "1a", 0, 0, 0], ["Fe", "1b", 0, 0, 0.5], ["Fe", "2d", "1/3", "2/3", 0.8317], ["O", "3e", 0.5, 0, 0], ["O", "6i", 0.1639, 0.8361, 0.681]], "relaxed_in": "r²SCAN+U (U = 2.5 eV on Fe)", "starting_structure": "a calculated one from the Materials Project"}, "ground_state": {"method": "r²SCAN+U", "program": "dft", "energy_above_hull_meV_per_atom": 19, "band_gap_eV": 0.16, "magnetic_order": "antiferromagnetic"}, "notes_on_the_results": {"notes": ["The remaining notes are on the crystal's structure and ground state.", "In its magnetic order, a distortion shifts atoms by up to 0.05 Å, which is averaged out in the structure that is given."]}, "run_times": {"this_property": ["HSE06 single point with band energies, 2 runs (30 atoms, 36 k-points, spin-polarised): 2.9 min (bands at 5 k-points) and 3.4 min (bands at 6 k-points) on 16 vCPUs (AMD EPYC).", "PBEsol+U single point (30 atoms, 9 k-points, spin-polarised): 11 s on 4 vCPUs (AMD EPYC).", "HSE06 single point (30 atoms, 36 k-points, spin-polarised): 4.0 min on 16 vCPUs (AMD EPYC).", "Together these used 2.8 vCPU-hours."]}}